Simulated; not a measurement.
{"formula": "Y3RuCu", "space_group": "Pmmn", "property": "Mössbauer parameters", "of": {"nucleus": "99Ru"}, "method": {"name": "r²SCAN", "program": "dft", "known_error": "In our tests its isomer shifts missed 11 measured ones by 0.06 mm/s on average, of a range of 1.9."}, "notes": ["The parameters are for atoms at rest. Velocities are for the γ ray of 89.4 keV. The coupling is eQVzz, for the excited level's tabulated quadrupole moment Q of +231 mb (Stone, IAEA, INDC(NDS)-0833, 2021).", "The isomer shift is against Ru metal, from the density at the nucleus by a straight line that is fitted to the measured shifts of 11 sites. Four of those are complex ions, which we calculated in salts of our own choice. We haven't compared this nucleus's calculated couplings with measured ones."], "values": {"sites": {"Ru": {"isomer_shift_mm_per_s": 0.19, "quadrupole_coupling_mm_per_s": 0.48, "Vzz_1e21_V_per_m2": 6.18, "asymmetry": 0.15, "Vzz_axis": "along a"}}}, "structure": {"origin_choice": 2, "cell": {"a": 4.081, "b": 9.022, "c": 6.435}, "sites": [["Y", "2a", 0.25, 0.25, 0.2415], ["Y", "4e", 0.25, 0.0583, 0.7247], ["Ru", "2b", 0.25, 0.75, 0.4658], ["Cu", "2b", 0.25, 0.75, 0.0677]], "relaxed_in": "r²SCAN", "starting_structure": "a calculated one from the Alexandria database"}, "ground_state": {"method": "r²SCAN", "program": "dft", "energy_above_hull_meV_per_atom": 78, "magnetic_order": "none"}, "notes_on_the_results": {"notes": ["By Löwdin's projections, Ru's d orbitals hold 7.66 electrons, and dxy + dx²−y² − (dxz + dyz)/2 − dz² is −0.06, with z along the axis of Vzz. These counts move charge from anions to cations, so they compare only between sites with like neighbours, and to about 0.03 electron. A positive imbalance makes Vzz more positive, but uneven p orbitals, which aren't counted, often outweigh it."]}, "run_times": {"this_property": ["r²SCAN single point with electric field gradients, 2 runs (10 atoms): 17 s (770 k-points) and 29 s (1,760 k-points) on 16 vCPUs (AMD EPYC).", "r²SCAN single point (10 atoms, 360 k-points): 55 s on 4 vCPUs (AMD EPYC).", "Together these used 16 vCPU-minutes."]}}